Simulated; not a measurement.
{"formula": "CdThMo3O12", "space_group": "P6_3/m", "property": "elastic stiffness", "method": {"name": "r²SCAN, from the stresses under strains of about 1% with the atoms relaxed, at 0 K", "program": "dft", "known_error": "In our tests of r²SCAN on semiconductors and insulators without moments, the bulk modulus was typically 6% from the measured one (167 crystals), and the shear modulus 4%, mostly too high (57)."}, "notes": ["The constants are the independent ones, in Voigt's notation, with x along a and y in the plane of a and b.", "The first three moduli are a polycrystal's, as Hill's means of Reuss's and Voigt's bounds, and they give the sound speeds and the Debye temperature. The hydrostatic bulk modulus is a single crystal's, in the limit of zero pressure. The minimum conductivity is Cahill's estimate of what vibrations alone would carry in the same solid fully disordered, at high temperature, and isn't the crystal's.", "An elastically stable crystal can still have unstable vibrations.", "The values leave out spin–orbit coupling.", "The remaining notes are on the crystal's structure and ground state.", "In a wide-gap oxide of Ti, V, Nb, Ta, Mo or W, the gap in r²SCAN is typically 0 to 15% below the measured edge of absorption, by our tests."], "structure": {"cell": {"a": 9.832, "c": 6.359}, "sites": [["Cd", "2b", 0, 0, 0], ["Th", "2c", "1/3", "2/3", 0.25], ["Mo", "6h", 0.3879, 0.0973, 0.25], ["O", "6h", 0.0487, 0.4887, 0.25], ["O", "6h", 0.1783, 0.0176, 0.25], ["O", "12i", 0.2152, 0.7478, 0.5255]], "relaxed_in": "r²SCAN", "starting_structure": "a measured one from the Crystallography Open Database"}, "values": {"bulk_modulus_GPa": 37.3, "shear_modulus_GPa": 29.1, "young_modulus_GPa": 69.3, "poisson_ratio": 0.19, "elastically_stable": true, "elastic_constants_GPa": {"C11": 67.4, "C12": 1.7, "C13": 29.1, "C33": 109, "C44": 27.3}, "density_g_per_cm3": 5.14, "hydrostatic_bulk_modulus_GPa": 34.2, "bulk_modulus_bounds_GPa": [34.2, 40.4], "shear_modulus_bounds_GPa": [28.5, 29.8], "universal_anisotropy_index": 0.41, "bulk_over_shear_modulus": 1.28, "young_moduli_along_x_y_z_GPa": [59.0, 59.0, 84.7], "linear_compressibilities_along_x_y_z_per_TPa": [13.7, 13.7, 1.86], "longitudinal_sound_speed_km_per_s": 3.85, "transverse_sound_speed_km_per_s": 2.38, "mean_sound_speed_km_per_s": 2.62, "debye_temperature_K": 312, "minimum_lattice_thermal_conductivity_W_per_m_K": 0.77}, "ground_state": {"method": "r²SCAN", "program": "dft", "energy_above_hull_meV_per_atom": 0, "magnetic_order": "none"}, "run_times": {"this_property": ["r²SCAN relaxation in a fixed cell for the elastic constants, 3 runs (34 atoms, 45 k-points): from 47 s (3 steps) to 1.7 min (6 steps) on 4 vCPUs, summing to 4.0 min.", "r²SCAN relaxation in a fixed cell for the elastic constants, 2 runs (34 atoms, 45 k-points, 6 steps): 46 to 67 s each on 16 vCPUs (AMD EPYC).", "Together these used 46 vCPU-minutes."]}}